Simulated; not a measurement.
{"formula": "CaRuO4", "space_group": "P-1", "property": "band gap", "method": {"name": "HSE06, without phonons or spin–orbit coupling", "program": "dft", "known_error": "In our one test on a magnet of a 4d or 5d metal HSE06's gap was about 2 eV wider than the measured one, and in 44 magnetic insulators of 3d metals it missed by 0.7 eV on average."}, "notes": ["Whether the gap is direct is judged in the zone of the magnetic cell, which is twice as large as the crystal's primitive cell and folds its bands.", "An atomic sphere holds only a third to three quarters of a 4d or 5d ion's spin.", "The remaining notes are on the crystal's structure and ground state.", "r²SCAN can choose the wrong magnetic order, or give one to a crystal that really has none."], "caution": "The crystal's structure or ground state is in some doubt; see the notes after the results.", "values": {"band_gap_eV": 2.28, "gap_type": "indirect, but nearly direct", "least_direct_gap_eV": 2.3, "sizes_of_the_largest_moments_within_atomic_spheres_μB": {"Ru": 0.84, "O": 0.28}}, "structure": {"cell": {"a": 5.057, "b": 5.333, "c": 6.475, "alpha": 111.15, "beta": 107, "gamma": 93.1}, "sites": [["Ca", "2i", 0.1125, 0.352, 0.2359], ["Ru", "2i", 0.3864, 0.1353, 0.7136], ["O", "2i", 0.1267, 0.3006, 0.5902], ["O", "2i", 0.2209, 0.058, 0.9002], ["O", "2i", 0.2961, 0.6467, 0.0876], ["O", "2i", 0.452, 0.7981, 0.5565]], "relaxed_in": "r²SCAN", "starting_structure": "a calculated one from the Alexandria database"}, "ground_state": {"method": "r²SCAN", "program": "dft", "energy_above_hull_meV_per_atom": 14, "band_gap_eV": 0.96, "magnetic_order": "antiferromagnetic"}, "notes_on_the_results": {"notes": ["The remaining notes are on the crystal's structure and ground state.", "The crystal's relaxation began in space group I4_1/a with 12 atoms in the primitive cell, and didn't keep that symmetry.", "Another structure of this formula, one from OQMD in space group Pbcn, lies 10 meV per atom below the crystal.", "The ground state leaves out spin–orbit coupling, which is strong on Ru, and can change or remove the moments, and with them the order and any gap."]}, "run_times": {"this_property": ["HSE06 single point with band energies (24 atoms, 24 k-points, bands at 5 k-points, spin-polarised): 60 s on 16 vCPUs (AMD EPYC)."]}}